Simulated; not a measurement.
{"formula": "Sr3Au2In7", "space_group": "R-3m", "property": "Bader charges", "method": {"name": "r²SCAN, with Bader's analysis of the density", "program": "our DFT code", "known_error": "In our tests on over 100 crystals, our DFT code's and VASP's mean charges of an element differed by 0.01 e in the median, and by about 0.3 e at most, in perchlorates, where our DFT code's match a calculation with all the electrons."}, "notes": ["Sites are numbered by element in the order of the structure's list, and are given only where an element's atoms differ by 0.05 e or more.", "A Bader charge is not an oxidation state: in a salt it's usually smaller, and in an alloy it also counts how the atoms share the space.", "Our own script averages the atoms' charges, and gives any maximum of the density on a bond between two like atoms of a non-metal or metalloid to those atoms.", "Electrons between the atoms, as in an electride, count as an atom's unless the density has a maximum there.", "The values leave out spin–orbit coupling."], "values": {"mean_charges_e": {"Sr": 1.33, "Au": -0.97, "In": -0.29}, "charges_of_unlike_sites_e": {"Sr1": 1.43, "Sr2": 1.28, "In1": -0.52, "In2": -0.26}, "mean_basin_volumes_Å3": {"Sr": 21.7, "Au": 27.2, "In": 28.7}}, "structure": {"cell": {"a": 6.223, "c": 28.682}, "sites": [["Sr", "3a", 0, 0, 0], ["Sr", "6c", 0, 0, 0.1424], ["Au", "6c", 0, 0, 0.3365], ["In", "3b", 0, 0, 0.5], ["In", "18h", 0.1624, 0.8376, 0.2551]], "relaxed_in": "r²SCAN", "starting_structure": "a calculated one from the Alexandria database"}, "ground_state": {"method": "r²SCAN", "program": "our DFT code", "energy_above_hull_meV_per_atom": 92, "magnetic_order": "none"}, "run_times": {"this_property": ["Our DFT code, r²SCAN single point with Bader charges (12 atoms, 320 k-points): 29 s on 4 vCPUs (AMD EPYC)."]}}